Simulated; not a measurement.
{"formula": "CaCuZn", "space_group": "Pnma", "property": "electric field gradients and quadrupole couplings", "method": {"name": "r²SCAN", "program": "dft", "known_error": "In our tests on 74 crystals, 83 quadrupole couplings of various elements lay typically 10% from the measured ones, and within 25% four times in five, though small ones can be far off."}, "notes": ["The gradients are for atoms at rest. Vzz is the tensor's principal value of largest size. A coupling is the size of eQVzz/h, for the isotope's tabulated quadrupole moment Q (Stone, IAEA, INDC(NDS)-0833, 2021)."], "caution": "Some of these results are doubtful; see the notes after them.", "values": {"sites": {"Ca": {"Vzz_1e21_V_per_m2": 0.64, "asymmetry": 0.08, "isotope": "43Ca", "quadrupole_coupling_size_MHz": 0.631, "highest_NQR_line_MHz": 0.135}, "Cu": {"Vzz_1e21_V_per_m2": 1.79, "asymmetry": 0.16, "Vzz_axis": "at 70° to its shortest bond (to Zn)", "isotope": "63Cu", "quadrupole_coupling_size_MHz": 9.55, "highest_NQR_line_MHz": 4.79}, "Zn": {"Vzz_1e21_V_per_m2": 1.41, "asymmetry": 0.23, "isotope": "67Zn", "quadrupole_coupling_size_MHz": 4.15, "highest_NQR_line_MHz": 1.23}}}, "structure": {"cell": {"a": 7.204, "b": 4.413, "c": 7.311}, "sites": [["Ca", "4c", 0.0075, 0.25, 0.1953], ["Cu", "4c", 0.3143, 0.25, 0.9108], ["Zn", "4c", 0.1786, 0.25, 0.5845]], "relaxed_in": "r²SCAN", "starting_structure": "a calculated one from the Open Quantum Materials Database"}, "ground_state": {"method": "r²SCAN", "program": "dft", "energy_above_hull_meV_per_atom": 10, "magnetic_order": "none"}, "notes_on_the_results": {"notes": ["By Löwdin's projections, Cu's d orbitals hold 9.80 electrons, and dxy + dx²−y² − (dxz + dyz)/2 − dz² is 0.00, with z along the axis of Vzz. These counts move charge from anions to cations, so they compare only between sites with like neighbours, and to about 0.03 electron. A positive imbalance makes Vzz more positive, but uneven p orbitals, which aren't counted, often outweigh it.", "At Ca and Zn, a coarser mesh of k-points may change the gradient by up to a quarter, or by 0.04 × 10²¹ V/m² where it is small."]}, "run_times": {"this_property": ["r²SCAN single point with electric field gradients, 2 runs (12 atoms): 14 s (400 k-points) and 17 s (840 k-points) on 16 vCPUs (AMD EPYC).", "r²SCAN single point (12 atoms, 400 k-points): 15 s on 16 vCPUs (AMD EPYC).", "Together these used 12 vCPU-minutes."]}}